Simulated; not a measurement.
{"formula": "GeMoO2", "space_group": "P2/c", "property": "band gap", "method": {"name": "HSE06, without phonons or spin–orbit coupling", "program": "our DFT code", "known_error": "In our tests HSE06 left no gap in two magnets that are measured to have one of about 1 eV or more."}, "notes": ["The calculation keeps the crystal's symmetry, so it could miss a gap that needs orbitals or charges to order, or atoms to pair.", "Spin–orbit coupling, which is left out, can open a gap in a partly filled 4d or 5d shell.", "An atomic sphere holds only a third to three quarters of a 4d or 5d ion's spin.", "The remaining notes are on the crystal's structure and ground state.", "In r²SCAN+U, our DFT code puts Mo₂O₃, of which our lists have no measured sample, 0.2 eV per Mo below a mixture of Mo and MoO₂, with the metal at its fitted energy. VASP, whose U acts on other orbitals, puts it 0.1 eV above. So the energy of a reaction in which trivalent Mo changes its valence is unsure by a few tenths of an eV per Mo, which can bear on the energy above the hull.", "r²SCAN+U can choose the wrong magnetic order, or give one to a crystal that really has none."], "caution": "The crystal's structure or ground state is in some doubt; see the notes after the results.", "values": {"band_gap_eV": 0.0, "sizes_of_the_largest_moments_within_atomic_spheres_μB": {"Mo": 1.57}}, "structure": {"cell": {"a": 6.772, "b": 3.057, "c": 5.443, "beta": 106.16}, "sites": [["Ge", "2e", 0, 0.1539, 0.25], ["Mo", "2f", 0.5, 0.7225, 0.25], ["O", "4g", 0.324, 0.2206, 0.3614]], "relaxed_in": "r²SCAN+U (U = 2.7 eV on Mo)", "starting_structure": "a calculated one from the Alexandria database"}, "ground_state": {"method": "r²SCAN+U", "program": "our DFT code", "energy_above_hull_meV_per_atom": 210, "band_gap_eV": 0.0, "magnetic_order": "antiferromagnetic"}, "repeats": [{"of": "a hybrid functional", "report": ["VASP repeated HSE06 on the ground state's structure, at the same band edges, and found no gap.", "Moments in HSE06: Mo 1.56 (1.68 before) μB, with a net moment of 0.00 μB per formula unit. This run's coarser k-mesh can itself move a metal's moments by about 0.05 μB."], "run_times": {"this_calculation": ["Our DFT code, HSE06 single point with band energies (16 atoms, 6 k-points, bands at 2 k-points, spin-polarised): 74 s on 16 vCPUs (AMD EPYC)."]}}], "notes_on_the_results": {"notes": ["The remaining notes are on the crystal's structure and ground state.", "The crystal's relaxation began in space group R-3m with 4 atoms in the primitive cell, and didn't keep that symmetry.", "Against the structure on which the magnetic orders were first compared, the lowest one's relaxation strains the crystal by up to 4.9% and shifts atoms by up to 0.31 Å.", "The crystal comes out as a metal with its U, which suits insulators: a U favours moments, and an order of charges or orbitals that would open a gap can be missed.", "A U works against bonds between atoms of Mo or W, and favours moments in their place: in our tests with r²SCAN, it removed the pairs of MoO₂'s measured structure, and took the real La₂Mo₂O₇ from 9 to 67 meV per atom above the hull. Here such atoms have moments and lie near enough to bond, so those moments, the structure and any gap may be false, and the crystal may seem more stable than it is."]}, "run_times": {"this_property": ["Our DFT code, HSE06 single point with band energies, 2 runs (16 atoms, 75 k-points, bands at 8 k-points, spin-polarised): 7.4 to 8.9 min each on 16 vCPUs (AMD EPYC).", "Our DFT code, PBEsol+U single point, 2 runs (16 atoms, 15 k-points, spin-polarised): 10 to 13 s each on 4 vCPUs (AMD EPYC).", "Our DFT code, PBEsol+U search for the lowest filling of the orbitals (16 atoms, 15 k-points, spin-polarised, light settings): 10 s on 4 vCPUs (AMD EPYC).", "Together these used 4.4 vCPU-hours."]}}